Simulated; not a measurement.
{"material": "amorphous Ti₀.₈Ta₀.₂O₂.₁ on GaN", "family": "amorphous insulators on GaN and silicon carbide", "design": {"channel": "GaN", "host": "Ti", "guest": "Ta", "share": 0.2, "nitrogen": 0}, "what": "one periodic stack of amorphous Ti₀.₈Ta₀.₂O₂.₁ and GaN(0001), with two interfaces", "formula": "Ga120Ta6Ti24H18N120O72", "method": "Quenched from the melt with the learned potential PET-MAD, and partly relaxed in r²SCAN with the channel's inner planes held. The barriers use this stack's line-up, HSE06 edges for the channel, and dielectric-dependent PBE0 edges for the vibrating glass. The channel is two mirrored halves, whose backs are capped with hydrogen and face each other across a gap.", "check_against_measurements": {"summary": "Barriers for holes were compared with 18 photoemission values from three groups, mostly of simple oxides on GaN. A change of insulator within one group's values was 0.63 eV off, against 1.03 eV for predicting no change, but among the metal oxides alone it was hardly better than predicting no change. Barriers for electrons failed the same check (1.6 eV off, no better than no change), and oxynitrides, the interface's own dipole and the other properties are unchecked.", "properties": {"barrier for holes": {"bar": "missed, with an error in a change of 0.63 eV, where 0.5 was allowed and predicting no change gives 1.03", "least_change_taken_as_resolved": "0.65 eV"}}, "failed": {"barrier for electrons": "an error in a change of 1.63 eV, against a bar of 0.50 and 1.60 for predicting no change"}}, "known_limit": "Against 12 measured cases on GaN and SiC, ten of this method's conduction edges were within about 0.8 eV, as often high as low. MgO's was about 3 eV too low, and that of an oxide of Al and Ti 1.5 eV too high. So a change in the barrier for electrons between insulators was no better than predicting none.", "caveats": ["By our own rule, a cell is partly crystallised if its cations' strongest Bragg peak is over half a perfect crystal's. Glassy ones have 0.15 to 0.4 of it, and some lie between.", "The hybrid's gaps of these glasses can miss those of real films by about 2 eV either way. Silica's is 9.9 eV against a measured 8.9 (Afanas'ev and Stesmans, 2000), and MgO's barriers on GaN are 2.3 eV for holes and 0.1 for electrons, against a measured 1.2 and 2.8 (Supardan and colleagues, 2019)."], "against_photoemission": "This very pair wasn't compared. In the check's TiO₂ on GaN, the insulator's conduction edge over the channel's valence edge is 0.53 eV above one group's measured value, and the barrier for holes is 0.34 eV above one group's measured value. This design may miss by another amount.", "quench_ps": 14.1, "partly_crystallised": false, "strongest_bragg_peak_of_the_cations": 0.263, "barriers_ev": {"electrons": 0.588, "holes": 1.123}, "r2scan_gap_at_one_k_point_ev": 2.349, "largest_force_left_ev_angstrom": 0.084, "structure_from_learned_potential": {"lattice_angstrom": [[9.567, 5.524, 0.0], [-9.567, 5.524, 0.0], [0.0, 0.0, 43.76]], "sites_fractional": [["Ga", 0.0002, 0.4969, 0.6403], ["Ga", 0.1695, 0.8292, 0.641], ["Ga", 0.9971, 0.9942, 0.6413], ["Ga", 0.1675, 0.3317, 0.6421], ["Ga", 0.3356, 0.6648, 0.6407], ["Ga", 0.3341, 0.1661, 0.6423], ["Ga", 0.5025, 0.5001, 0.642], ["Ga", 0.6646, 0.8317, 0.6393], ["Ga", 0.5006, 0.0028, 0.643], ["Ga", 0.6702, 0.3331, 0.6405], ["Ga", 0.8355, 0.6643, 0.6419], ["Ga", 0.83, 0.1626, 0.6418], ["N", 0.1674, 0.6623, 0.6256], ["N", 0.3328, 0.0002, 0.6273], ["N", 0.1649, 0.1629, 0.6275], ["N", 0.3353, 0.4973, 0.6265], ["N", 0.4978, 0.8357, 0.6265], ["N", 0.5014, 0.3329, 0.6275], ["N", 0.6689, 0.6646, 0.6266], ["N", 0.8324, 0.9979, 0.6265], ["N", 0.6665, 0.1656, 0.6257], ["N", 0.8355, 0.4993, 0.6257], ["N", 0.0024, 0.8296, 0.6269], ["N", 0.9999, 0.3288, 0.6275], ["Ga", 0.1667, 0.6662, 0.5816], ["Ga", 0.3336, 0.0002, 0.5825], ["Ga", 0.1666, 0.1661, 0.5825], ["Ga", 0.3336, 0.4997, 0.5821], ["Ga", 0.4992, 0.8343, 0.582], ["Ga", 0.5002, 0.3333, 0.5824], ["Ga", 0.667, 0.6658, 0.582], ["Ga", 0.8334, 0.0002, 0.5819], ["Ga", 0.6665, 0.1663, 0.5819], ["Ga", 0.8337, 0.5001, 0.5817], ["Ga", 0.0003, 0.8324, 0.5822], ["Ga", 1.0, 0.3326, 0.5824], ["N", 0.0, 0.5, 0.5672], ["N", 0.1667, 0.8333, 0.5672], ["N", 0.0, 0.0, 0.5672], ["N", 0.1667, 0.3333, 0.5672], ["N", 0.3333, 0.6667, 0.5672], ["N", 0.3333, 0.1667, 0.5672], ["N", 0.5, 0.5, 0.5672], ["N", 0.6667, 0.8333, 0.5672], ["N", 0.5, 0.0, 0.5672], ["N", 0.6667, 0.3333, 0.5672], ["N", 0.8333, 0.6667, 0.5672], ["N", 0.8333, 0.1667, 0.5672], ["Ga", 0.0, 0.5, 0.5225], ["Ga", 0.1667, 0.8333, 0.5225], ["Ga", 0.0, 0.0, 0.5225], ["Ga", 0.1667, 0.3333, 0.5225], ["Ga", 0.3333, 0.6667, 0.5225], ["Ga", 0.3333, 0.1667, 0.5225], ["Ga", 0.5, 0.5, 0.5225], ["Ga", 0.6667, 0.8333, 0.5225], ["Ga", 0.5, 0.0, 0.5225], ["Ga", 0.6667, 0.3333, 0.5225], ["Ga", 0.8333, 0.6667, 0.5225], ["Ga", 0.8333, 0.1667, 0.5225], ["N", 0.1667, 0.6667, 0.5078], ["N", 0.3333, 1.0, 0.5078], ["N", 0.1667, 0.1667, 0.5078], ["N", 0.3333, 0.5, 0.5078], ["N", 0.5, 0.8333, 0.5078], ["N", 0.5, 0.3333, 0.5078], ["N", 0.6667, 0.6667, 0.5078], ["N", 0.8333, 1.0, 0.5078], ["N", 0.6667, 0.1667, 0.5078], ["N", 0.8333, 0.5, 0.5078], ["N", 0.0, 0.8333, 0.5078], ["N", 1.0, 0.3333, 0.5078], ["Ga", 0.1667, 0.6667, 0.4631], ["Ga", 0.3333, 1.0, 0.4631], ["Ga", 0.1667, 0.1667, 0.4631], ["Ga", 0.3333, 0.5, 0.4631], ["Ga", 0.5, 0.8333, 0.4631], ["Ga", 0.5, 0.3333, 0.4631], ["Ga", 0.6667, 0.6667, 0.4631], ["Ga", 0.8333, 1.0, 0.4631], ["Ga", 0.6667, 0.1667, 0.4631], ["Ga", 0.8333, 0.5, 0.4631], ["Ga", 0.0, 0.8333, 0.4631], ["Ga", 1.0, 0.3333, 0.4631], ["N", 0.0, 0.5, 0.4485], ["N", 0.1667, 0.8333, 0.4485], ["N", 0.0, 0.0, 0.4485], ["N", 0.1667, 0.3333, 0.4485], ["N", 0.3333, 0.6667, 0.4485], ["N", 0.3333, 0.1667, 0.4485], ["N", 0.5, 0.5, 0.4485], ["N", 0.6667, 0.8333, 0.4485], ["N", 0.5, 0.0, 0.4485], ["N", 0.6667, 0.3333, 0.4485], ["N", 0.8333, 0.6667, 0.4485], ["N", 0.8333, 0.1667, 0.4485], ["Ga", 0.0, 0.5, 0.4038], ["Ga", 0.1667, 0.8333, 0.4038], ["Ga", 0.0, 0.0, 0.4038], ["Ga", 0.1667, 0.3333, 0.4038], ["Ga", 0.3333, 0.6667, 0.4038], ["Ga", 0.3333, 0.1667, 0.4038], ["Ga", 0.5, 0.5, 0.4038], ["Ga", 0.6667, 0.8333, 0.4038], ["Ga", 0.5, 0.0, 0.4038], ["Ga", 0.6667, 0.3333, 0.4038], ["Ga", 0.8333, 0.6667, 0.4038], ["Ga", 0.8333, 0.1667, 0.4038], ["N", 0.1667, 0.6667, 0.3891], ["N", 0.3333, 1.0, 0.3891], ["N", 0.1667, 0.1667, 0.3891], ["N", 0.3333, 0.5, 0.3891], ["N", 0.5, 0.8333, 0.3891], ["N", 0.5, 0.3333, 0.3891], ["N", 0.6667, 0.6667, 0.3891], ["N", 0.8333, 1.0, 0.3891], ["N", 0.6667, 0.1667, 0.3891], ["N", 0.8333, 0.5, 0.3891], ["N", 0.0, 0.8333, 0.3891], ["N", 1.0, 0.3333, 0.3891], ["H", 0.3333, 1.0, 0.3658], ["H", 0.1667, 0.1667, 0.3658], ["H", 0.3333, 0.5, 0.3658], ["H", 0.5, 0.8333, 0.3658], ["H", 0.6667, 0.6667, 0.3658], ["H", 0.6667, 0.1667, 0.3658], ["H", 0.8333, 0.5, 0.3658], ["H", 0.0, 0.8333, 0.3658], ["H", 1.0, 0.3333, 0.3658], ["Ga", 0.9934, 0.5014, 0.9988], ["Ga", 0.1682, 0.8341, 0.0001], ["Ga", 0.0003, 0.0087, 0.0016], ["Ga", 0.1635, 0.3402, 0.0021], ["Ga", 0.336, 0.6656, 0.9999], ["Ga", 0.3264, 0.1622, 0.9993], ["Ga", 0.4948, 0.4964, 0.0009], ["Ga", 0.6654, 0.8369, 0.9985], ["Ga", 0.5004, 0.0005, 0.0012], ["Ga", 0.6594, 0.3326, 0.0012], ["Ga", 0.8318, 0.6743, 0.9986], ["Ga", 0.8317, 0.1746, 0.9995], ["N", 0.1657, 0.6646, 0.0133], ["N", 0.3322, 0.9986, 0.0147], ["N", 0.1664, 0.1728, 0.015], ["N", 0.3332, 0.5005, 0.0163], ["N", 0.5003, 0.8333, 0.0147], ["N", 0.4918, 0.3281, 0.0151], ["N", 0.6638, 0.6679, 0.0132], ["N", 0.83, 0.0054, 0.0144], ["N", 0.6649, 0.1691, 0.0151], ["N", 0.8277, 0.5048, 0.014], ["N", 0.0008, 0.8383, 0.0138], ["N", 0.9957, 0.3389, 0.0156], ["Ga", 0.1667, 0.6657, 0.0587], ["Ga", 0.3334, 1.0, 0.0593], ["Ga", 0.1673, 0.1679, 0.0595], ["Ga", 0.3336, 0.5002, 0.06], ["Ga", 0.5004, 0.833, 0.0592], ["Ga", 0.4986, 0.3322, 0.0594], ["Ga", 0.6666, 0.667, 0.0587], ["Ga", 0.8323, 0.0009, 0.059], ["Ga", 0.667, 0.167, 0.0595], ["Ga", 0.8329, 0.5009, 0.0589], ["Ga", 0.0001, 0.8337, 0.059], ["Ga", 0.9992, 0.3341, 0.0596], ["N", 0.0, 0.5, 0.074], ["N", 0.1667, 0.8333, 0.074], ["N", 0.0, 0.0, 0.074], ["N", 0.1667, 0.3333, 0.074], ["N", 0.3333, 0.6667, 0.074], ["N", 0.3333, 0.1667, 0.074], ["N", 0.5, 0.5, 0.074], ["N", 0.6667, 0.8333, 0.074], ["N", 0.5, 0.0, 0.074], ["N", 0.6667, 0.3333, 0.074], ["N", 0.8333, 0.6667, 0.074], ["N", 0.8333, 0.1667, 0.074], ["Ga", 0.0, 0.5, 0.1187], ["Ga", 0.1667, 0.8333, 0.1187], ["Ga", 0.0, 0.0, 0.1187], ["Ga", 0.1667, 0.3333, 0.1187], ["Ga", 0.3333, 0.6667, 0.1187], ["Ga", 0.3333, 0.1667, 0.1187], ["Ga", 0.5, 0.5, 0.1187], ["Ga", 0.6667, 0.8333, 0.1187], ["Ga", 0.5, 0.0, 0.1187], ["Ga", 0.6667, 0.3333, 0.1187], ["Ga", 0.8333, 0.6667, 0.1187], ["Ga", 0.8333, 0.1667, 0.1187], ["N", 0.1667, 0.6667, 0.1333], ["N", 0.3333, 1.0, 0.1333], ["N", 0.1667, 0.1667, 0.1333], ["N", 0.3333, 0.5, 0.1333], ["N", 0.5, 0.8333, 0.1333], ["N", 0.5, 0.3333, 0.1333], ["N", 0.6667, 0.6667, 0.1333], ["N", 0.8333, 1.0, 0.1333], ["N", 0.6667, 0.1667, 0.1333], ["N", 0.8333, 0.5, 0.1333], ["N", 0.0, 0.8333, 0.1333], ["N", 1.0, 0.3333, 0.1333], ["Ga", 0.1667, 0.6667, 0.1781], ["Ga", 0.3333, 1.0, 0.1781], ["Ga", 0.1667, 0.1667, 0.1781], ["Ga", 0.3333, 0.5, 0.1781], ["Ga", 0.5, 0.8333, 0.1781], ["Ga", 0.5, 0.3333, 0.1781], ["Ga", 0.6667, 0.6667, 0.1781], ["Ga", 0.8333, 1.0, 0.1781], ["Ga", 0.6667, 0.1667, 0.1781], ["Ga", 0.8333, 0.5, 0.1781], ["Ga", 0.0, 0.8333, 0.1781], ["Ga", 1.0, 0.3333, 0.1781], ["N", 0.0, 0.5, 0.1927], ["N", 0.1667, 0.8333, 0.1927], ["N", 0.0, 0.0, 0.1927], ["N", 0.1667, 0.3333, 0.1927], ["N", 0.3333, 0.6667, 0.1927], ["N", 0.3333, 0.1667, 0.1927], ["N", 0.5, 0.5, 0.1927], ["N", 0.6667, 0.8333, 0.1927], ["N", 0.5, 0.0, 0.1927], ["N", 0.6667, 0.3333, 0.1927], ["N", 0.8333, 0.6667, 0.1927], ["N", 0.8333, 0.1667, 0.1927], ["Ga", 0.0, 0.5, 0.2374], ["Ga", 0.1667, 0.8333, 0.2374], ["Ga", 0.0, 0.0, 0.2374], ["Ga", 0.1667, 0.3333, 0.2374], ["Ga", 0.3333, 0.6667, 0.2374], ["Ga", 0.3333, 0.1667, 0.2374], ["Ga", 0.5, 0.5, 0.2374], ["Ga", 0.6667, 0.8333, 0.2374], ["Ga", 0.5, 0.0, 0.2374], ["Ga", 0.6667, 0.3333, 0.2374], ["Ga", 0.8333, 0.6667, 0.2374], ["Ga", 0.8333, 0.1667, 0.2374], ["N", 0.1667, 0.6667, 0.252], ["N", 0.3333, 1.0, 0.252], ["N", 0.1667, 0.1667, 0.252], ["N", 0.3333, 0.5, 0.252], ["N", 0.5, 0.8333, 0.252], ["N", 0.5, 0.3333, 0.252], ["N", 0.6667, 0.6667, 0.252], ["N", 0.8333, 1.0, 0.252], ["N", 0.6667, 0.1667, 0.252], ["N", 0.8333, 0.5, 0.252], ["N", 0.0, 0.8333, 0.252], ["N", 1.0, 0.3333, 0.252], ["H", 0.3333, 1.0, 0.2753], ["H", 0.1667, 0.1667, 0.2753], ["H", 0.3333, 0.5, 0.2753], ["H", 0.5, 0.8333, 0.2753], ["H", 0.6667, 0.6667, 0.2753], ["H", 0.6667, 0.1667, 0.2753], ["H", 0.8333, 0.5, 0.2753], ["H", 0.0, 0.8333, 0.2753], ["H", 1.0, 0.3333, 0.2753], ["O", 0.197, 0.807, 0.6821], ["Ti", 0.5882, 0.7314, 0.8079], ["Ti", 0.7871, 0.342, 0.9299], ["O", 0.9068, 0.5714, 0.8151], ["Ti", 0.3306, 0.1019, 0.7222], ["Ta", 0.0628, 0.2742, 0.8238], ["O", 0.8565, 0.2371, 0.9588], ["Ti", 0.7017, 0.9329, 0.871], ["O", 0.3751, 0.6454, 0.96], ["O", 0.5179, 0.0052, 0.7939], ["O", 0.1845, 0.3269, 0.6843], ["Ti", 0.6727, 0.1659, 0.7052], ["O", 0.6356, 0.3241, 0.9591], ["O", 0.4179, 0.2402, 0.9105], ["O", 0.5124, 0.3297, 0.7841], ["O", 0.7973, 0.1469, 0.6832], ["O", 0.2095, 0.3763, 0.8575], ["O", 0.4444, 0.5445, 0.7974], ["O", 0.8319, 0.6351, 0.6836], ["O", 0.6502, 0.0407, 0.7422], ["Ti", 0.455, 0.8946, 0.7602], ["O", 0.26, 0.6914, 0.7426], ["O", 0.5277, 0.786, 0.7377], ["O", 0.4927, 0.4973, 0.6855], ["O", 0.4298, 0.3398, 0.8458], ["O", 0.9137, 0.0234, 0.7383], ["O", 0.512, 0.0471, 0.684], ["O", 0.9882, 0.1062, 0.8486], ["O", 0.9953, 0.0421, 0.96], ["Ta", 0.8654, 0.91, 0.9328], ["O", 0.0094, 0.5089, 0.6832], ["O", 0.1382, 0.7497, 0.7928], ["Ta", 0.3153, 0.3176, 0.8806], ["O", 0.8216, 0.8626, 0.886], ["O", 0.4737, 0.4595, 0.9592], ["O", 0.317, 0.6383, 0.6826], ["O", 0.3702, 0.5081, 0.735], ["O", 0.0044, 0.4023, 0.8414], ["Ti", 0.0042, 0.2523, 0.9306], ["O", 0.959, 0.9479, 0.6816], ["Ti", 0.5559, 0.6738, 0.7097], ["O", 0.2065, 0.2632, 0.8023], ["O", 0.4471, 0.4789, 0.904], ["O", 0.003, 0.862, 0.8375], ["O", 0.1559, 0.4838, 0.7912], ["O", 0.7352, 0.4686, 0.9138], ["O", 0.8844, 0.0772, 0.913], ["O", 0.3283, 0.9459, 0.7486], ["O", 0.7088, 0.8531, 0.9568], ["O", 0.9638, 0.8043, 0.7659], ["Ti", 0.9139, 0.7331, 0.8051], ["O", 0.2442, 0.5593, 0.9056], ["O", 0.7383, 0.7679, 0.7284], ["Ti", 0.5224, 0.0091, 0.9207], ["O", 0.7071, 0.3442, 0.6821], ["O", 0.3402, 0.1898, 0.6848], ["Ti", 0.3154, 0.5852, 0.7675], ["O", 0.7223, 0.2761, 0.794], ["Ti", 0.5534, 0.398, 0.9294], ["Ti", 0.7294, 0.9256, 0.7465], ["O", 0.1558, 0.8014, 0.9577], ["Ta", 0.841, 0.5013, 0.7098], ["O", 0.7141, 0.0773, 0.8458], ["Ta", 0.7118, 0.1094, 0.8038], ["Ti", 0.0121, 0.97, 0.8676], ["O", 0.1526, 0.3815, 0.9615], ["Ti", 0.6508, 0.3299, 0.7602], ["O", 0.7227, 0.5038, 0.7414], ["O", 0.7987, 0.3281, 0.7327], ["Ti", 0.3994, 0.3629, 0.8059], ["O", 0.3441, 0.9658, 0.9102], ["O", 0.0395, 0.8953, 0.9139], ["O", 0.1994, 0.103, 0.8795], ["O", 0.4215, 0.7479, 0.7897], ["O", 0.858, 0.7252, 0.9547], ["O", 0.527, 0.1981, 0.7334], ["O", 0.1793, 0.287, 0.9145], ["Ti", 0.9449, 0.8951, 0.7197], ["O", 0.1838, 0.654, 0.8486], ["Ti", 0.2505, 0.0512, 0.9203], ["Ti", 0.0803, 0.5802, 0.8151], ["O", 0.5812, 0.9014, 0.9001], ["Ti", 0.3269, 0.3562, 0.7069], ["Ti", 0.1063, 0.5238, 0.8792], ["Ti", 0.1801, 0.6569, 0.7006], ["O", 0.6604, 0.187, 0.911], ["O", 0.0184, 0.6416, 0.7299], ["O", 0.9488, 0.5258, 0.9573], ["O", 0.9581, 0.3618, 0.9077], ["O", 0.7037, 0.9156, 0.7886], ["O", 0.1339, 0.9484, 0.726], ["Ta", 0.0014, 0.6935, 0.9343], ["O", 0.9112, 0.1863, 0.7962], ["O", 0.2971, 0.2279, 0.7386], ["O", 0.0351, 0.6311, 0.8976], ["O", 0.5207, 0.9922, 0.9601], ["Ti", 0.3173, 0.4985, 0.9356], ["O", 0.5936, 0.7869, 0.8462], ["Ti", 0.1283, 0.7998, 0.7538], ["O", 0.7329, 0.6975, 0.8073], ["O", 0.6144, 0.7886, 0.6793], ["O", 0.2779, 0.1028, 0.9593]]}, "structure_after_r2scan": {"lattice_angstrom": [[9.567, 5.524, 0.0], [-9.567, 5.524, 0.0], [0.0, 0.0, 43.76]], "sites_fractional": [["Ga", 0.0008, 0.4966, 0.6404], ["Ga", 0.1705, 0.8288, 0.6411], ["Ga", 0.9978, 0.9935, 0.6409], ["Ga", 0.1686, 0.3312, 0.6419], ["Ga", 0.3362, 0.6639, 0.6403], ["Ga", 0.3351, 0.1658, 0.6418], ["Ga", 0.5035, 0.4999, 0.6415], ["Ga", 0.6657, 0.8305, 0.6385], ["Ga", 0.502, 0.0026, 0.6433], ["Ga", 0.6713, 0.3325, 0.6406], ["Ga", 0.8356, 0.6634, 0.6417], ["Ga", 0.8309, 0.1619, 0.6422], ["N", 0.168, 0.6619, 0.6256], ["N", 0.3344, 0.9997, 0.6274], ["N", 0.1658, 0.1624, 0.6274], ["N", 0.3359, 0.4965, 0.6263], ["N", 0.4988, 0.8353, 0.6266], ["N", 0.5027, 0.3325, 0.6274], ["N", 0.6696, 0.6634, 0.6261], ["N", 0.8334, 0.9979, 0.6264], ["N", 0.6677, 0.1652, 0.626], ["N", 0.8363, 0.4986, 0.6258], ["N", 0.003, 0.829, 0.6269], ["N", 0.0005, 0.3284, 0.6278], ["Ga", 0.1667, 0.6661, 0.5816], ["Ga", 0.3339, 0.0001, 0.5825], ["Ga", 0.1666, 0.1662, 0.5824], ["Ga", 0.3337, 0.4995, 0.5819], ["Ga", 0.4992, 0.8343, 0.582], ["Ga", 0.5006, 0.3334, 0.5823], ["Ga", 0.6672, 0.6655, 0.5817], ["Ga", 0.8336, 0.0005, 0.5818], ["Ga", 0.6666, 0.1662, 0.582], ["Ga", 0.8338, 0.5, 0.5817], ["Ga", 0.0004, 0.8323, 0.5822], ["Ga", 0.9999, 0.3325, 0.5825], ["N", 0.0, 0.5, 0.5672], ["N", 0.1667, 0.8333, 0.5672], ["N", 0.0, 0.0, 0.5672], ["N", 0.1667, 0.3333, 0.5672], ["N", 0.3333, 0.6667, 0.5672], ["N", 0.3333, 0.1667, 0.5672], ["N", 0.5, 0.5, 0.5672], ["N", 0.6667, 0.8333, 0.5672], ["N", 0.5, 0.0, 0.5672], ["N", 0.6667, 0.3333, 0.5672], ["N", 0.8333, 0.6667, 0.5672], ["N", 0.8333, 0.1667, 0.5672], ["Ga", 0.0, 0.5, 0.5225], ["Ga", 0.1667, 0.8333, 0.5225], ["Ga", 0.0, 0.0, 0.5225], ["Ga", 0.1667, 0.3333, 0.5225], ["Ga", 0.3333, 0.6667, 0.5225], ["Ga", 0.3333, 0.1667, 0.5225], ["Ga", 0.5, 0.5, 0.5225], ["Ga", 0.6667, 0.8333, 0.5225], ["Ga", 0.5, 0.0, 0.5225], ["Ga", 0.6667, 0.3333, 0.5225], ["Ga", 0.8333, 0.6667, 0.5225], ["Ga", 0.8333, 0.1667, 0.5225], ["N", 0.1667, 0.6667, 0.5078], ["N", 0.3333, 1.0, 0.5078], ["N", 0.1667, 0.1667, 0.5078], ["N", 0.3333, 0.5, 0.5078], ["N", 0.5, 0.8333, 0.5078], ["N", 0.5, 0.3333, 0.5078], ["N", 0.6667, 0.6667, 0.5078], ["N", 0.8333, 1.0, 0.5078], ["N", 0.6667, 0.1667, 0.5078], ["N", 0.8333, 0.5, 0.5078], ["N", 0.0, 0.8333, 0.5078], ["N", 1.0, 0.3333, 0.5078], ["Ga", 0.1667, 0.6667, 0.4631], ["Ga", 0.3333, 1.0, 0.4631], ["Ga", 0.1667, 0.1667, 0.4631], ["Ga", 0.3333, 0.5, 0.4631], ["Ga", 0.5, 0.8333, 0.4631], ["Ga", 0.5, 0.3333, 0.4631], ["Ga", 0.6667, 0.6667, 0.4631], ["Ga", 0.8333, 1.0, 0.4631], ["Ga", 0.6667, 0.1667, 0.4631], ["Ga", 0.8333, 0.5, 0.4631], ["Ga", 0.0, 0.8333, 0.4631], ["Ga", 1.0, 0.3333, 0.4631], ["N", 0.0, 0.5, 0.4485], ["N", 0.1667, 0.8333, 0.4485], ["N", 0.0, 0.0, 0.4485], ["N", 0.1667, 0.3333, 0.4485], ["N", 0.3333, 0.6667, 0.4485], ["N", 0.3333, 0.1667, 0.4485], ["N", 0.5, 0.5, 0.4485], ["N", 0.6667, 0.8333, 0.4485], ["N", 0.5, 0.0, 0.4485], ["N", 0.6667, 0.3333, 0.4485], ["N", 0.8333, 0.6667, 0.4485], ["N", 0.8333, 0.1667, 0.4485], ["Ga", 0.0, 0.5, 0.4038], ["Ga", 0.1667, 0.8333, 0.4038], ["Ga", 0.0, 0.0, 0.4038], ["Ga", 0.1667, 0.3333, 0.4038], ["Ga", 0.3333, 0.6667, 0.4038], ["Ga", 0.3333, 0.1667, 0.4038], ["Ga", 0.5, 0.5, 0.4038], ["Ga", 0.6667, 0.8333, 0.4038], ["Ga", 0.5, 0.0, 0.4038], ["Ga", 0.6667, 0.3333, 0.4038], ["Ga", 0.8333, 0.6667, 0.4038], ["Ga", 0.8333, 0.1667, 0.4038], ["N", 0.1667, 0.6667, 0.3891], ["N", 0.3333, 1.0, 0.3891], ["N", 0.1667, 0.1667, 0.3891], ["N", 0.3333, 0.5, 0.3891], ["N", 0.5, 0.8333, 0.3891], ["N", 0.5, 0.3333, 0.3891], ["N", 0.6667, 0.6667, 0.3891], ["N", 0.8333, 1.0, 0.3891], ["N", 0.6667, 0.1667, 0.3891], ["N", 0.8333, 0.5, 0.3891], ["N", 0.0, 0.8333, 0.3891], ["N", 1.0, 0.3333, 0.3891], ["H", 0.3333, 1.0, 0.3658], ["H", 0.1667, 0.1667, 0.3658], ["H", 0.3333, 0.5, 0.3658], ["H", 0.5, 0.8333, 0.3658], ["H", 0.6667, 0.6667, 0.3658], ["H", 0.6667, 0.1667, 0.3658], ["H", 0.8333, 0.5, 0.3658], ["H", 0.0, 0.8333, 0.3658], ["H", 1.0, 0.3333, 0.3658], ["Ga", 0.9947, 0.5029, 0.9986], ["Ga", 0.1694, 0.8354, 0.0003], ["Ga", 0.0009, 0.0082, 0.0022], ["Ga", 0.165, 0.3414, 0.002], ["Ga", 0.3368, 0.6665, 0.9993], ["Ga", 0.3276, 0.1635, 0.9992], ["Ga", 0.4954, 0.4971, 0.0004], ["Ga", 0.6672, 0.8381, 0.9982], ["Ga", 0.5015, 0.0016, 0.0008], ["Ga", 0.6609, 0.3341, 0.0009], ["Ga", 0.8329, 0.6744, 0.9985], ["Ga", 0.8334, 0.1761, 0.9992], ["N", 0.167, 0.6658, 0.0133], ["N", 0.3337, 0.0001, 0.0147], ["N", 0.1676, 0.1738, 0.0151], ["N", 0.3346, 0.502, 0.0161], ["N", 0.5014, 0.8342, 0.0144], ["N", 0.4934, 0.3296, 0.0149], ["N", 0.6648, 0.6686, 0.013], ["N", 0.8309, 0.0065, 0.0144], ["N", 0.6662, 0.1704, 0.0148], ["N", 0.8291, 0.5054, 0.014], ["N", 0.0016, 0.838, 0.0141], ["N", 0.9974, 0.3404, 0.0154], ["Ga", 0.1668, 0.6657, 0.0586], ["Ga", 0.3336, 0.0001, 0.0593], ["Ga", 0.1676, 0.1682, 0.0595], ["Ga", 0.3337, 0.5004, 0.0598], ["Ga", 0.5004, 0.8331, 0.0589], ["Ga", 0.4988, 0.3325, 0.0593], ["Ga", 0.6666, 0.6671, 0.0585], ["Ga", 0.8322, 0.0011, 0.059], ["Ga", 0.6671, 0.1672, 0.0593], ["Ga", 0.833, 0.5009, 0.0588], ["Ga", 0.0001, 0.8335, 0.0591], ["Ga", 0.9993, 0.3343, 0.0595], ["N", 0.0, 0.5, 0.074], ["N", 0.1667, 0.8333, 0.074], ["N", 0.0, 0.0, 0.074], ["N", 0.1667, 0.3333, 0.074], ["N", 0.3333, 0.6667, 0.074], ["N", 0.3333, 0.1667, 0.074], ["N", 0.5, 0.5, 0.074], ["N", 0.6667, 0.8333, 0.074], ["N", 0.5, 0.0, 0.074], ["N", 0.6667, 0.3333, 0.074], ["N", 0.8333, 0.6667, 0.074], ["N", 0.8333, 0.1667, 0.074], ["Ga", 0.0, 0.5, 0.1187], ["Ga", 0.1667, 0.8333, 0.1187], ["Ga", 0.0, 0.0, 0.1187], ["Ga", 0.1667, 0.3333, 0.1187], ["Ga", 0.3333, 0.6667, 0.1187], ["Ga", 0.3333, 0.1667, 0.1187], ["Ga", 0.5, 0.5, 0.1187], ["Ga", 0.6667, 0.8333, 0.1187], ["Ga", 0.5, 0.0, 0.1187], ["Ga", 0.6667, 0.3333, 0.1187], ["Ga", 0.8333, 0.6667, 0.1187], ["Ga", 0.8333, 0.1667, 0.1187], ["N", 0.1667, 0.6667, 0.1333], ["N", 0.3333, 1.0, 0.1333], ["N", 0.1667, 0.1667, 0.1333], ["N", 0.3333, 0.5, 0.1333], ["N", 0.5, 0.8333, 0.1333], ["N", 0.5, 0.3333, 0.1333], ["N", 0.6667, 0.6667, 0.1333], ["N", 0.8333, 1.0, 0.1333], ["N", 0.6667, 0.1667, 0.1333], ["N", 0.8333, 0.5, 0.1333], ["N", 0.0, 0.8333, 0.1333], ["N", 1.0, 0.3333, 0.1333], ["Ga", 0.1667, 0.6667, 0.1781], ["Ga", 0.3333, 1.0, 0.1781], ["Ga", 0.1667, 0.1667, 0.1781], ["Ga", 0.3333, 0.5, 0.1781], ["Ga", 0.5, 0.8333, 0.1781], ["Ga", 0.5, 0.3333, 0.1781], ["Ga", 0.6667, 0.6667, 0.1781], ["Ga", 0.8333, 1.0, 0.1781], ["Ga", 0.6667, 0.1667, 0.1781], ["Ga", 0.8333, 0.5, 0.1781], ["Ga", 0.0, 0.8333, 0.1781], ["Ga", 1.0, 0.3333, 0.1781], ["N", 0.0, 0.5, 0.1927], ["N", 0.1667, 0.8333, 0.1927], ["N", 0.0, 0.0, 0.1927], ["N", 0.1667, 0.3333, 0.1927], ["N", 0.3333, 0.6667, 0.1927], ["N", 0.3333, 0.1667, 0.1927], ["N", 0.5, 0.5, 0.1927], ["N", 0.6667, 0.8333, 0.1927], ["N", 0.5, 0.0, 0.1927], ["N", 0.6667, 0.3333, 0.1927], ["N", 0.8333, 0.6667, 0.1927], ["N", 0.8333, 0.1667, 0.1927], ["Ga", 0.0, 0.5, 0.2374], ["Ga", 0.1667, 0.8333, 0.2374], ["Ga", 0.0, 0.0, 0.2374], ["Ga", 0.1667, 0.3333, 0.2374], ["Ga", 0.3333, 0.6667, 0.2374], ["Ga", 0.3333, 0.1667, 0.2374], ["Ga", 0.5, 0.5, 0.2374], ["Ga", 0.6667, 0.8333, 0.2374], ["Ga", 0.5, 0.0, 0.2374], ["Ga", 0.6667, 0.3333, 0.2374], ["Ga", 0.8333, 0.6667, 0.2374], ["Ga", 0.8333, 0.1667, 0.2374], ["N", 0.1667, 0.6667, 0.252], ["N", 0.3333, 1.0, 0.252], ["N", 0.1667, 0.1667, 0.252], ["N", 0.3333, 0.5, 0.252], ["N", 0.5, 0.8333, 0.252], ["N", 0.5, 0.3333, 0.252], ["N", 0.6667, 0.6667, 0.252], ["N", 0.8333, 1.0, 0.252], ["N", 0.6667, 0.1667, 0.252], ["N", 0.8333, 0.5, 0.252], ["N", 0.0, 0.8333, 0.252], ["N", 1.0, 0.3333, 0.252], ["H", 0.3333, 1.0, 0.2753], ["H", 0.1667, 0.1667, 0.2753], ["H", 0.3333, 0.5, 0.2753], ["H", 0.5, 0.8333, 0.2753], ["H", 0.6667, 0.6667, 0.2753], ["H", 0.6667, 0.1667, 0.2753], ["H", 0.8333, 0.5, 0.2753], ["H", 0.0, 0.8333, 0.2753], ["H", 1.0, 0.3333, 0.2753], ["O", 0.1962, 0.8057, 0.6822], ["Ti", 0.5795, 0.7168, 0.8076], ["Ti", 0.787, 0.3433, 0.9293], ["O", 0.9148, 0.5755, 0.8158], ["Ti", 0.329, 0.0982, 0.7215], ["Ta", 0.066, 0.2772, 0.8214], ["O", 0.8597, 0.2388, 0.9585], ["Ti", 0.6866, 0.9173, 0.8688], ["O", 0.3711, 0.6447, 0.9592], ["O", 0.507, 0.9914, 0.7944], ["O", 0.1878, 0.3273, 0.6841], ["Ti", 0.6766, 0.1678, 0.7057], ["O", 0.6409, 0.3304, 0.9589], ["O", 0.4213, 0.2408, 0.9106], ["O", 0.5036, 0.3251, 0.7832], ["O", 0.8001, 0.1468, 0.6838], ["O", 0.2276, 0.375, 0.8528], ["O", 0.4363, 0.5316, 0.7985], ["O", 0.8315, 0.6331, 0.6833], ["O", 0.66, 0.0504, 0.7469], ["Ti", 0.4548, 0.89, 0.7598], ["O", 0.2566, 0.6748, 0.7415], ["O", 0.5347, 0.8018, 0.7335], ["O", 0.4947, 0.4961, 0.685], ["O", 0.4347, 0.3213, 0.8463], ["O", 0.916, 0.0224, 0.7382], ["O", 0.5165, 0.0447, 0.6845], ["O", 0.9938, 0.1112, 0.8476], ["O", 0.9989, 0.0361, 0.9608], ["Ta", 0.8687, 0.9126, 0.9328], ["O", 0.0097, 0.5079, 0.6833], ["O", 0.1581, 0.7437, 0.7914], ["Ta", 0.3199, 0.317, 0.8797], ["O", 0.82, 0.8693, 0.8854], ["O", 0.4712, 0.4597, 0.9587], ["O", 0.3189, 0.6391, 0.6821], ["O", 0.3788, 0.5094, 0.7348], ["O", 0.0137, 0.4044, 0.8428], ["Ti", 0.0097, 0.2604, 0.9305], ["O", 0.959, 0.9481, 0.6814], ["Ti", 0.5597, 0.6748, 0.7094], ["O", 0.2022, 0.2519, 0.7998], ["O", 0.4532, 0.4806, 0.9029], ["O", 0.0007, 0.8628, 0.8381], ["O", 0.1509, 0.4717, 0.7918], ["O", 0.7341, 0.4664, 0.9125], ["O", 0.9028, 0.0851, 0.9137], ["O", 0.3269, 0.9372, 0.7463], ["O", 0.7108, 0.8557, 0.9566], ["O", 0.9702, 0.8054, 0.7688], ["Ti", 0.9075, 0.7309, 0.807], ["O", 0.2477, 0.5609, 0.9041], ["O", 0.7394, 0.7662, 0.7292], ["Ti", 0.5235, 0.0095, 0.9202], ["O", 0.7073, 0.3417, 0.6823], ["O", 0.3426, 0.1892, 0.6843], ["Ti", 0.3088, 0.571, 0.7668], ["O", 0.7127, 0.2686, 0.7938], ["Ti", 0.5546, 0.4013, 0.9285], ["Ti", 0.7319, 0.925, 0.747], ["O", 0.161, 0.8074, 0.9578], ["Ta", 0.8405, 0.5011, 0.7101], ["O", 0.7065, 0.0606, 0.8432], ["Ta", 0.7053, 0.1013, 0.8013], ["Ti", 0.0102, 0.9757, 0.8676], ["O", 0.1567, 0.381, 0.9612], ["Ti", 0.6446, 0.3279, 0.7602], ["O", 0.7187, 0.502, 0.7409], ["O", 0.7989, 0.3291, 0.7331], ["Ti", 0.3919, 0.3503, 0.8078], ["O", 0.3453, 0.9669, 0.9094], ["O", 0.038, 0.8939, 0.914], ["O", 0.1983, 0.1047, 0.8807], ["O", 0.4253, 0.7363, 0.7866], ["O", 0.8579, 0.7231, 0.9547], ["O", 0.5261, 0.1957, 0.7331], ["O", 0.1864, 0.299, 0.9131], ["Ti", 0.9452, 0.8945, 0.7192], ["O", 0.1869, 0.66, 0.849], ["Ti", 0.2526, 0.0521, 0.9204], ["Ti", 0.0856, 0.5814, 0.8155], ["O", 0.5789, 0.8988, 0.9], ["Ti", 0.3309, 0.3549, 0.7061], ["Ti", 0.1063, 0.5304, 0.8796], ["Ti", 0.1808, 0.6546, 0.7002], ["O", 0.6618, 0.1863, 0.9106], ["O", 0.0168, 0.6429, 0.7302], ["O", 0.9543, 0.53, 0.9572], ["O", 0.9589, 0.3667, 0.9077], ["O", 0.7004, 0.9039, 0.7886], ["O", 0.1322, 0.9472, 0.7263], ["Ta", 0.0058, 0.6991, 0.9347], ["O", 0.908, 0.1836, 0.7959], ["O", 0.2972, 0.2252, 0.7377], ["O", 0.0341, 0.6356, 0.8976], ["O", 0.5224, 0.9949, 0.9597], ["Ti", 0.3206, 0.4989, 0.9346], ["O", 0.5769, 0.7643, 0.8463], ["Ti", 0.1279, 0.7973, 0.7545], ["O", 0.7251, 0.6838, 0.8071], ["O", 0.6232, 0.7842, 0.6785], ["O", 0.2825, 0.1069, 0.9591]]}, "definitions": "The barrier for holes is the channel's valence edge less the insulator's, and that for electrons is the insulator's conduction edge less the channel's. By our own rule, the glass's valence edge passes over one filled level for every 20 anions, which in oxides usually puts it 0.2 to 0.7 eV under the highest, and with nitrogen can put it further. Its conduction edge passes over up to as many empty levels that are spread over fewer than ten atoms.", "run_times": ["r²SCAN and HSE06 on the channel's crystal (4 atoms): 11 s on 16 vCPUs (Intel Xeon).", "melt, quench and vibrations of the glass with PET-MAD, 6 runs (93 atoms): 1,829 to 2,070 s each on 4 vCPUs (AMD EPYC).", "r²SCAN relaxation of the glass in the DFT code, 6 runs (93 atoms): 192 to 493 s each on 16 vCPUs (AMD EPYC, Intel Xeon).", "levels of the glass in the DFT code, once with HSE06 and twice with dielectric-dependent PBE0, 6 runs (93 atoms): 245 to 669 s each on 16 vCPUs (AMD EPYC, Intel Xeon).", "melt and quench of the insulator on the channel with PET-MAD, 10 runs (270 atoms): 839 to 1,873 s each on 16 vCPUs (AMD EPYC, Intel Xeon).", "r²SCAN relaxation of the stack in the DFT code, 10 runs (360 atoms): 321 to 959 s each on 16 vCPUs (AMD EPYC, Intel Xeon)."]}